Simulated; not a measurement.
{"formula": "Ba4CePd3O12", "space_group": "C2/m", "property": "spin–orbit splittings at the band edges", "method": {"name": "r²SCAN with spin–orbit coupling", "program": "dft", "known_error": "In our tests on 11 semiconductors with no atom heavier than tellurium, r²SCAN's split-off energies were typically 5% under the measured ones (in Carrier and Wei, arXiv:cond-mat/0403409), while its gaps are usually too narrow, and its spin splittings have had only one test against measurement (Sakano et al., arXiv:1205.3005)."}, "notes": ["The bands, and so the gap, were made self-consistent with spin–orbit coupling, with no atom moved.", "The crystal has an inversion, which with time reversal keeps every level twofold, so no band's spins are split.", "Coordinates of k are in the reciprocal axes of the conventional cell.", "The remaining notes are on the crystal's structure and ground state.", "In our tests on compounds of Rh, Ir, Pd, Pt or Au with oxygen or a halogen, the gap in r²SCAN was typically 30 to 50% narrower than HSE06's, which may itself be too wide."], "structure": {"cell": {"a": 10.16, "b": 5.864, "c": 10.807, "beta": 112.06}, "sites": [["Ba", "4i", 0.1311, 0, 0.3847], ["Ba", "4i", 0.2737, 0, 0.8527], ["Ce", "2a", 0, 0, 0], ["Pd", "2d", 0, 0.5, 0.5], ["Pd", "4i", 0.428, 0, 0.237], ["O", "4i", 0.2325, 0, 0.0999], ["O", "4i", 0.3786, 0, 0.6103], ["O", "8j", 0.0137, 0.2577, 0.8588], ["O", "8j", 0.1154, 0.2745, 0.6399]], "relaxed_in": "r²SCAN", "starting_structure": "a guess, made by putting other elements into another crystal's structure, and relaxing or resizing it with learned potentials"}, "values": {"r²SCAN_gap_without_the_coupling_eV": 2.02, "r²SCAN_gap_with_the_coupling_eV": 1.99, "valence_top_at": "zone-boundary point k = (1, 0, 0)", "conduction_bottom_at": "near k = (0.88, 0.29, −0.13)", "valence_spin_splitting_meV": 0, "valence_spin_splitting_coefficient_α_eV_Å": 0, "conduction_spin_splitting_meV": 0, "conduction_spin_splitting_coefficient_α_eV_Å": 0}, "ground_state": {"method": "r²SCAN", "program": "dft", "energy_above_hull_meV_per_atom": 0, "magnetic_order": "none"}, "notes_on_the_results": {"notes": ["Without the coupling, neither edge is a threefold level that lies clear of the other bands, so no split-off energy is given."]}, "run_times": {"this_property": ["r²SCAN+SOC single point with band energies (20 atoms, 32 k-points, with a search for the band edges over many further k-points): 21 s on 16 vCPUs (AMD EPYC)."]}}